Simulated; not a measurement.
{"title": "Diffusion of Sb through hexagonal VN, as an interstitial", "series": ["Guests in hexagonal VN, between the sites", "Sb in conducting nitrides, between the sites"], "method": "Plane-wave PAW DFT in our DFT code, in a neutral periodic cell of the ideal crystal, of fixed size, at 0 K, with no zero-point energy or spin–orbit coupling. The learned potential PET-OMat-S 1.0 proposed starting structures, and gives none of the values. r²SCAN relaxed them with quicker settings: a 2×2×2 k-mesh, a smearing of 0.2 eV, coarser grids, larger cores for a host's late metals, and plane waves that fade out around 390 eV. r²SCAN's energies are single points at those structures, on a 6×6×6 mesh (interpolated from a coarser one) with that cutoff at 510 eV and a search for lower electronic and magnetic states, and are extrapolated from a smearing of 0.1 eV to none. PBEsol, RPBE and optB86b-vdW gave single points on the coarse mesh, with spin only where r²SCAN has moments and with those structures stretched to each one's own lattice, and take r²SCAN's correction for the mesh. As a second code, VASP repeated r²SCAN's single points on the coarse mesh, at 600 eV and with its own PAW datasets, and takes the same correction. It's left out where its run seems to have lost the guest's moment, or didn't converge.", "search": "The potential found 24 forms and tried 155 paths between them. r²SCAN then made 46 relaxations, screened the saddles that could matter by single points, and made 32 climbing-image elastic bands, from bent starts. No saddle's vibrations were calculated. The search lets the guest push out a host atom that stays near, but adds no other defect to the ideal crystal. This is diffusion through the perfect lattice, while in a real film grain boundaries are often much faster.", "definitions": "The migration barrier is the highest saddle of the lowest path found on which the guest can travel without end, over the defect's lowest form. The highest saddle over the guest's own element is the solution energy plus the barrier. The guest comes from rhombohedral Sb. A relaxation volume is by how much the defect would swell the crystal at a fixed shape (which the bulk modulus also assumes), and directions are on the conventional cell's three axes.", "known_errors": "Interstitials' barriers in compounds haven't been checked against measurements. In tests, a final mesh 1.6 times as dense moved 9 barriers by 0.01 eV on average (0.4% of their size, and 0.03 eV at most), and 21 vacancies' formation energies by 0.03 eV on average (1.4% of their size, and 0.13 eV at most). Cells of twice the size moved 14 barriers by 0.09 eV on average (3.0% of their size, and 0.39 eV at most), and 12 vacancies' formation energies by 0.07 eV on average (2.3% of their size, and 0.29 eV at most). VASP in our DFT code's place moved 7 barriers by 0.01 eV on average (0.3% of their size, and 0.02 eV at most), and 4 vacancies' formation energies by 0.01 eV on average (0.3% of their size, and 0.02 eV at most). The search can miss a lower path or form. Of 53 routes that a test searched again, twice as hard and with other potentials, 4 ended with a saddle or a resting form over 0.1 eV lower, and 2 with one that much higher, by up to 23% of the barrier. ", "host": {"name": "hexagonal VN", "structure": "WC type", "space_group": "P-6m2 (187)", "r²SCAN lattice constants, Å": [2.728, 2.728, 2.633], "r²SCAN bulk modulus, GPa": 359, "supercell": "128 sites, at least 10.53 Å from their images", "formation energy, eV per atom": {"r²SCAN": -1.35, "PBEsol": -1.38, "RPBE": -0.97, "optB86b-vdW": -1.37, "r²SCAN in VASP": -1.36}, "r²SCAN mean Bader charges, e": {"V": 1.49, "N": -1.49}, "r²SCAN chemical potentials, in eV from the pure elements'": {"V-rich": {"V": 0.0, "N": -2.71}, "N-rich": {"V": -2.71, "N": 0.0}}}, "values": {"migration barrier, eV": {"r²SCAN": 2.45, "PBEsol": 2.83, "RPBE": 2.66, "optB86b-vdW": 2.61, "r²SCAN in VASP": 2.46}, "solution energy, eV": {"r²SCAN": 15.97, "PBEsol": 15.49, "RPBE": 14.67, "optB86b-vdW": 15.33, "r²SCAN in VASP": 16.03}, "highest saddle over the guest's own element, eV": {"r²SCAN": 18.42, "PBEsol": 18.32, "RPBE": 17.33, "optB86b-vdW": 17.95, "r²SCAN in VASP": 18.49}, "directions": "That barrier is for travel within the (0 0 1) plane or any equivalent.", "migration barrier in all three dimensions, eV": {"r²SCAN": 3.05, "PBEsol": 3.22, "RPBE": 3.03, "optB86b-vdW": 3.12, "r²SCAN in VASP": 3.07}, "agreement": "r²SCAN, PBEsol, RPBE and optB86b-vdW put the migration barrier from 2.45 to 2.83 eV, a spread of 16% of r²SCAN's value."}, "rates": {"about": "Each is log₁₀ of a rate in s⁻¹, as ν exp(−E/kT) with that functional's energy. ν is 3.7 THz, the frequency in a sine-shaped well of the limiting hop's r²SCAN height, length and mass. That leaves out the entropy and the number of equivalent hops, which can add two or more decades, and an error of 0.1 eV is 0.75 decades at 400 °C.", "one interstitial's passages over the highest saddle": {"100 °C": {"r²SCAN": -20.5, "PBEsol": -25.7, "RPBE": -23.3, "optB86b-vdW": -22.7}, "400 °C": {"r²SCAN": -5.8, "PBEsol": -8.6, "RPBE": -7.3, "optB86b-vdW": -7.0}, "800 °C": {"r²SCAN": 1.1, "PBEsol": -0.7, "RPBE": 0.1, "optB86b-vdW": 0.3}}}, "the lowest form, in r²SCAN": {"form": "The guest is on a site of N, 0.06 Å from its centre. Empty or shared site: N (2.7 Å from the guest). An atom of N (2.8 Å from the guest) lies off the sites, 1.26 Å from an atom of N. An atom of N (2.8 Å from the guest) lies off the sites, 1.26 Å from an atom of N.", "guest's nearest atoms' distances, Å": {"V": [2.31, 2.31, 2.32, 2.32, 2.32, 2.32], "N": [2.71, 2.72, 2.72, 2.77, 2.77, 2.79, 2.79, 2.82, 2.82]}, "guest's Bader charge, e": -0.31, "guest's Bader volume, Å³": 15.7, "guest's moment, μB": 0.0, "relaxation volume, Å³": 32.1, "atoms around the guest (x y z from it, Å)": "V -1.41 0.91 1.59; V -1.41 0.91 -1.59; V 1.59 0.88 -1.44; V 1.59 0.88 1.44; V 0.06 -1.83 -1.43; V 0.06 -1.83 1.43; N -1.34 2.35 0.00; N 0.07 0.00 -2.72; N 0.07 0.00 2.72; N -2.70 -0.03 -0.63; N -2.70 -0.03 0.63; N -1.33 -2.45 0.00; N 1.46 2.38 0.00; N 2.82 0.01 0.00; N 1.43 -2.43 0.00; V 0.06 3.15 -1.32; V 0.06 3.15 1.32; V 2.79 -1.59 -1.32; V 2.79 -1.59 1.32; V -2.68 -1.68 -1.43; V -2.68 -1.68 1.43"}, "the highest saddle, in r²SCAN": {"on a hop in which": "the guest moves 1.95 Å, an atom of V moves 1.76 Å and an atom of V moves 1.66 Å", "guest's nearest atoms' distances, Å": {"N": [1.89, 1.97], "V": [2.25, 2.25]}, "guest's Bader charge, e": 1.18, "guest's Bader volume, Å³": 12.4, "guest's moment, μB": 0.0, "relaxation volume, Å³": 30.8, "atoms around the guest (x y z from it, Å)": "N -0.83 0.48 1.63; N -0.81 0.47 -1.73; V -0.83 -2.07 -0.31; V 1.38 1.75 -0.31; V 2.17 -1.25 -0.09; V -2.17 1.25 -0.09; N 0.73 -2.07 1.27; N 2.16 0.41 1.27; N 0.75 -2.02 -1.49; N 2.13 0.36 -1.49; V -0.69 -1.23 2.58; V 0.72 1.22 2.58; V -0.70 -1.19 -2.78; V 0.69 1.20 -2.78; N -2.06 -2.03 1.26; N 0.73 2.80 1.26; N -2.17 -1.96 -1.57; N 0.62 2.86 -1.57; V 2.07 -1.19 2.54"}, "path": {"about": "Energies here are r²SCAN's with the quicker settings, over form A, which is the lowest with the final ones. These hops can be repeated without end, and each round advances the guest by 2.73 Å along [0 1 0] on average.", "forms": {"A": {"energy, eV": 0.0, "form": "The guest is on a site of N, 0.06 Å from its centre. Empty or shared site: N (2.7 Å from the guest). An atom of N (2.8 Å from the guest) lies off the sites, 1.26 Å from an atom of N. An atom of N (2.8 Å from the guest) lies off the sites, 1.26 Å from an atom of N."}, "B": {"energy, eV": 0.35, "form": "The guest is on a site of V, 0.4 Å from its centre. An atom of V (2.3 Å from the guest) lies off the sites, 1.68 Å from an atom of N."}, "C": {"energy, eV": 0.45, "form": "The guest is on a site of V, 0.34 Å from its centre. An atom of V (2.3 Å from the guest) lies off the sites, 1.69 Å from an atom of N."}, "D": {"energy, eV": 1.17, "form": "The guest is on a site of V, 0.06 Å from its centre. Empty or shared site: V (2.6 Å from the guest). An atom of V (2.7 Å from the guest) lies off the sites, 1.79 Å from an atom of V. An atom of V (2.8 Å from the guest) lies off the sites, 1.79 Å from an atom of V."}, "E": {"energy, eV": 0.93, "form": "The guest is on a site of V, 0.48 Å from its centre. Empty or shared site: V (3.2 Å from the guest). An atom of V (2.2 Å from the guest) lies off the sites, 1.77 Å from an atom of V. An atom of V (4.0 Å from the guest) lies off the sites, 1.77 Å from an atom of V."}}, "hops": [{"from": "B", "to": "C", "in which": "an atom of N moves 0.46 Å", "top, eV": 0.44}, {"from": "C", "to": "D", "in which": "an atom of V moves 1.49 Å", "top, eV": 1.35}, {"from": "D", "to": "C", "in which": "an atom of V moves 1.49 Å", "top, eV": 1.35}, {"from": "C", "to": "B", "in which": "an atom of N moves 0.46 Å", "top, eV": 0.44}, {"from": "B", "to": "E", "in which": "the guest moves 1.95 Å, an atom of V moves 1.76 Å and an atom of V moves 1.66 Å", "top, eV": 2.46}, {"from": "E", "to": "B", "in which": "an atom of V moves 1.33 Å", "top, eV": 1.44}]}, "run_times": ["r²SCAN relaxation of the perfect supercell, in our DFT code (128 atoms): 50 s on 16 vCPUs (AMD EPYC).", "r²SCAN single points at the full cutoff, on the fine mesh with a search for lower electronic states, and on the coarse mesh, in our DFT code (128 atoms): 379 s on 32 vCPUs (AMD EPYC).", "single points in PBEsol, RPBE, optB86b-vdW, in our DFT code (128 atoms): 97 s on 8 vCPUs (AMD EPYC).", "relaxations of a reference crystal or molecule in each functional, in our DFT code, 8 runs (1 to 6 atoms): 8 to 54 s each on 8 vCPUs (AMD EPYC).", "a search for forms and paths with the learned potential PET-OMat-S 1.0, which only proposes structures (129 atoms): 2,440 s on 8 vCPUs (Intel Xeon).", "a stretch of the search for the lowest path, which is many r²SCAN relaxations and elastic bands, in our DFT code (129 atoms): 1,154 s on one H100.", "r²SCAN single points at the full cutoff, on the fine mesh with a search for lower electronic states, and on the coarse mesh, in our DFT code, 3 runs (129 atoms): 34 to 39 s each on one H100.", "single points in PBEsol, RPBE, optB86b-vdW, in our DFT code (129 atoms): 21 s on one H100."]}